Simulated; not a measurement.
{"formula": "Th3BSe2", "space_group": "C2/m", "property": "orbital make-up of the electronic states", "method": {"name": "r²SCAN+rVV10, with Löwdin's projections of the states", "program": "our DFT code", "known_error": "In our tests on 61 crystals, our DFT code and VASP agreed within 0.05 eV on a centre and 1 point on a share nine times in ten, but another choice of orbitals often changes a share by 10 to 60% of itself, and typically moves a centre by 0.1 eV, or by 0.3 for an early metal's d and 0.7 for a metal's p."}, "notes": ["Our DFT code projects the states on free atoms' orbitals, made orthogonal by Löwdin's method, and our own script averages over energy, so counts and shares are approximate.", "A shell's centre is the mean energy of the middle 80% of its filled states, over all its element's atoms, and its marks are the means around their 10% and 90% points. Its count includes its share of the bonds, so a formally empty shell has one too.", "Energies are from the Fermi level, and states are counted down to −12 eV, or −17 for Th 6d, B 2p and Se 4p. A shell may have gaps between its marks, so its centre is a mean and needn't be a level. Weight in a distant band can pull a mark far out, and the centre too.", "Densities of states are of both spins, and are converged to about 5%, except beside narrow peaks and in dips. Those at the Fermi level are averaged over about 0.1 eV, so beside a steep edge they take in its tail.", "The rest of the states lies in shells that aren't named, such as most elements' outer s, or in no orbital, as between the atoms. Most metals' empty p shells aren't projected on, so their neighbours' counts and shares take in part of that weight.", "The d shell of Th is wide enough to take in part of the neighbours' states, so its weight in the filled states and at the Fermi level can be too high.", "The f shell of Th is empty in the free atom, so its count is mixed in from other states, and its weight in the filled states and at the Fermi level depends much on the projection.", "These states are calculated without spin–orbit coupling, which would split Se 4p, Th 5f and Th 6d."], "structure": {"cell": {"a": 7.086, "b": 12.287, "c": 7.306, "beta": 108.9}, "sites": [["Th", "4i", 0.286, 0, 0.7863], ["Th", "8j", 0.2493, 0.3211, 0.784], ["B", "4g", 0, 0.333, 0], ["Se", "2a", 0, 0, 0], ["Se", "2d", 0, 0.5, 0.5], ["Se", "4h", 0, 0.16, 0.5]], "relaxed_in": "r²SCAN+rVV10", "starting_structure": "a calculated one from the Alexandria database"}, "values": {"filled_shells": {"Th 6d": {"electrons_per_atom": 2.7, "centre_eV": -2.81, "lower_mark_eV": null, "upper_mark_eV": -0.5}, "Th 5f": {"electrons_per_atom": 0.5, "centre_eV": -1.93, "lower_mark_eV": -4.9, "upper_mark_eV": -0.2}, "B 2p": {"electrons_per_atom": 2.4, "centre_eV": -1.47, "lower_mark_eV": -2.4, "upper_mark_eV": -0.7}, "Se 4p": {"electrons_per_atom": 4.3, "centre_eV": -4.63, "lower_mark_eV": -5.8, "upper_mark_eV": -3.5}}, "states_at_the_fermi_level_per_eV_per_atom": 0.38, "mean_states_per_eV_per_atom_in_ranges_from_the_fermi_level": {"−1.5 to 0 eV": 0.59, "−0.3 to 0 eV": 0.44, "0 to 0.3 eV": 0.45, "0 to 1.5 eV": 0.82}, "shares_at_the_fermi_level_percent": {"Th 6d": 58, "Th 5f": 29, "B 2p": 4, "Se 4p": 4, "the rest": 5}, "states_at_the_fermi_level_per_eV_per_atom_of_its_element": {"Th 6d": 0.44, "Th 5f": 0.22, "B 2p": 0.1, "Se 4p": 0.045}}, "ground_state": {"method": "r²SCAN+rVV10", "program": "our DFT code", "energy_above_hull_meV_per_atom": 0, "magnetic_order": "none"}, "notes_on_the_results": {"notes": ["Part of Th 6d lies far down, among the s bands, which pull its lower mark down to −7.5 eV, so that isn't given as a value.", "Within 1.5 eV of the Fermi level the density of states, per eV and atom and averaged over about 0.1 eV, is highest (1.84) at the upper end of that range. Within 1.5 eV of the Fermi level it is lowest (0.38) at −1.20 eV."]}, "run_times": {"this_property": ["Our DFT code, r²SCAN+rVV10 single point with density of states (12 atoms, 180 k-points, 1,210-point k-mesh for the density of states): 2.3 min on 16 vCPUs (Intel Xeon)."]}}